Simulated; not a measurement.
{"formula": "La2Pd4Sn3Sb", "space_group": "P-4m2", "property": "Bader charges", "method": {"name": "r²SCAN, with Bader's analysis of the density", "program": "our DFT code", "known_error": "In our tests on over 100 crystals, our DFT code's and VASP's mean charges of an element differed by 0.01 e in the median, and by about 0.3 e at most, in perchlorates, where our DFT code's match a calculation with all the electrons."}, "notes": ["Sites are numbered by element in the order of the structure's list, and are given only where an element's atoms differ by 0.05 e or more.", "A Bader charge is not an oxidation state: in a salt it's usually smaller, and in an alloy it also counts how the atoms share the space.", "Our own script averages the atoms' charges, and gives any maximum of the density on a bond between two like atoms of a non-metal or metalloid to those atoms.", "Electrons between the atoms, as in an electride, count as an atom's unless the density has a maximum there.", "The values leave out spin–orbit coupling."], "structure": {"cell": {"a": 4.665, "c": 10.514}, "sites": [["La", "2g", 0, 0.5, 0.2441], ["Pd", "1a", 0, 0, 0], ["Pd", "1b", 0.5, 0.5, 0], ["Pd", "2g", 0, 0.5, 0.6265], ["Sn", "1c", 0.5, 0.5, 0.5], ["Sn", "2g", 0, 0.5, 0.876], ["Sb", "1d", 0, 0, 0.5]], "relaxed_in": "r²SCAN", "starting_structure": "a calculated one from the Alexandria database"}, "values": {"mean_charges_e": {"La": 1.61, "Pd": -0.88, "Sn": 0.13, "Sb": -0.1}, "charges_of_unlike_sites_e": {"Pd1": -0.83, "Pd2": -0.82, "Pd3": -0.93, "Sn1": 0.19, "Sn2": 0.1}, "mean_basin_volumes_Å3": {"La": 23.7, "Pd": 22.3, "Sn": 22.6, "Sb": 24.5}}, "ground_state": {"method": "r²SCAN", "program": "our DFT code", "energy_above_hull_meV_per_atom": 46, "magnetic_order": "none"}, "run_times": {"this_property": ["Our DFT code, r²SCAN single point with Bader charges (10 atoms, 384 k-points): 50 s on 4 vCPUs (AMD EPYC)."]}}